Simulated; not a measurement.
{"formula": "YAuGe", "space_group": "P-62m", "property": "Mössbauer parameters", "of": {"nucleus": "197Au"}, "method": {"name": "r²SCAN", "program": "dft", "known_error": "Those of linear gold(I) were 11 to 38% too small, and those of square-planar gold(III) up to 1.9 mm/s off, most of all where the measured one is near zero."}, "notes": ["Spin–orbit coupling is left out, which can move the gradients at and beside Au. In our tests it moved some heavy elements' by next to nothing, and Bi's in Bi₂Se₃ by over half."], "caution": "The crystal's structure or ground state is in some doubt; see the notes after the results.", "values": {"sites": {"Au": {"isomer_shift_mm_per_s": null, "quadrupole_splitting_mm_per_s": -1.07, "Vzz_1e21_V_per_m2": -9.57, "asymmetry": 0.56, "Vzz_axis": "at right angles to c"}}}, "structure": {"cell": {"a": 7.144, "c": 4.156}, "sites": [["Y", "3f", 0.4094, 0, 0], ["Au", "3g", 0.7356, 0, 0.5], ["Ge", "1a", 0, 0, 0], ["Ge", "2d", "1/3", "2/3", 0.5]], "relaxed_in": "r²SCAN", "starting_structure": "a calculated one from the Open Quantum Materials Database"}, "ground_state": {"method": "r²SCAN", "program": "dft", "energy_above_hull_meV_per_atom": 35, "magnetic_order": "none"}, "notes_on_the_results": {"notes": ["The parameters are for atoms at rest. Velocities are for the γ ray of 77.3 keV. The splitting has the sign of eQVzz, for the ground level's tabulated quadrupole moment Q of +547 mb (Stone, IAEA, INDC(NDS)-0833, 2021).", "At Au the isomer shift comes out as +2.04 mm/s.", "By Löwdin's projections in the DFT code, Au's d orbitals hold 9.60 electrons, and dxy + dx²−y² − (dxz + dyz)/2 − dz² is 0.00, with z along the axis of Vzz. These counts move charge from anions to cations, so they compare only between sites with like neighbours, and to about 0.03 electron. A positive imbalance makes Vzz more positive, but uneven p orbitals, which aren't counted, often outweigh it.", "The isomer shift is against a source in Pt, from the density at the nucleus by a straight line that is fitted to the measured shifts of 12 sites. It misses those by nearly a fifth of their range, so the shift isn't given as a value.", "The remaining notes are on the crystal's structure and ground state.", "The crystal lies 35 meV per atom above another structure of this formula, a measured one (COD 1510171) in space group P6_3mc."]}, "run_times": {"this_property": ["r²SCAN single point with electric field gradients (9 atoms, 2,880 k-points): 3.0 min on 4 vCPUs (Intel Xeon).", "r²SCAN single point with electric field gradients on a coarser k-mesh as a check (9 atoms, 1,215 k-points): 84 s on 4 vCPUs (Intel Xeon).", "r²SCAN single point (9 atoms, 588 k-points): 39 s on 4 vCPUs (AMD EPYC).", "Together these used 20 vCPU-minutes."]}}